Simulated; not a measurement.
{"series": "recombinative desorption, as the cover of the other sites changes (reaction: H* + H* → H₂(g); crystal: Si; face: (001)-2×1; a guest atom: with one Sb atom in the nearest like top site that isn't bonded to the site; at neighbouring atoms of two dimers in one row (Si–H and Si–H))", "what_changes": "the cover of the other sites", "about": "These values are gathered from the members' own records, and the series may have further members that aren't given here. A pair of members is compared in the methods that have both. The methods disagree on it if two put it in opposite orders, each by more than any stated margin, and it's otherwise too close to tell if one is within that margin. Signs are counted likewise. A percentage is null where the mean size is within the margin. Agreement between methods doesn't show that they're right.", "quantities": [{"quantity": "the barrier from the lowest earlier minimum on the surface to the saddle, in eV", "methods_and_checks": ["Plane-wave PAW DFT on slabs in the DFT code, with no zero-point terms. A learned potential proposed the structures, r²SCAN+rVV10 converged them, and any other method is a single point on those. This sort of step missed our check against measurements. Against 6 measured barriers to the desorption of H₂ from Si, Ge and diamond, and of HCl and HBr from Ge, with zero-point terms added and the lowest of our mechanisms for each, r²SCAN+rVV10 was off by 0.33 eV on average (15% of their mean size), and too high in 4. On the same structures the error was 0.34 eV (15%) in HSE06-D3(BJ), 0.43 eV (19%) in rev-vdW-DF2, 0.49 eV (21%) in RPBE. Of 8 differences over 0.3 eV between those cases, r²SCAN+rVV10 had the right sign in 8, and was off by 0.63 eV (39%) on average. Most of the references rest on desorption peaks with an assumed prefactor, and are uncertain by about 15%. The largest misses, on diamond, are each for one mechanism. RPBE has no dispersion term, so can put a state that dispersion binds, as it does a large adsorbed molecule, far too high. The methods' agreement is therefore also counted without it."], "members": [{"member": "H", "r²SCAN+rVV10": 2.34, "HSE06-D3(BJ)": 2.31, "rev-vdW-DF2": 2.09, "RPBE": 2.13, "ωB97M-V": 2.84}, {"member": "none", "note": "Its own record lists a doubt. In one of its states a bare dimer is flat, and the methods disagree on what that costs.", "r²SCAN+rVV10": 2.28, "HSE06-D3(BJ)": 2.25, "rev-vdW-DF2": 2.04, "RPBE": 2.08}], "agreement": {"margin": 0.03, "all methods but RPBE": {"on_each_member's_sign": {"agree": 2, "disagree": 0}, "on_each_pair's_order": {"agree": 1, "disagree": 0}}, "all methods": {"on_each_member's_sign": {"agree": 2, "disagree": 0}, "on_each_pair's_order": {"agree": 1, "disagree": 0}}, "HSE06-D3(BJ) against r²SCAN+rVV10": {"on_each_member's_sign": {"agree": 2, "disagree": 0}, "on_each_pair's_order": {"agree": 1, "disagree": 0}, "mean_difference": -0.03, "mean_absolute_difference_as_percent_of_the_mean_size": 1.3, "mean_absolute_difference_in_changes_between_members_as_percent_of_their_mean_size": 0.0}, "rev-vdW-DF2 against r²SCAN+rVV10": {"on_each_member's_sign": {"agree": 2, "disagree": 0}, "on_each_pair's_order": {"agree": 1, "disagree": 0}, "mean_difference": -0.245, "mean_absolute_difference_as_percent_of_the_mean_size": 10.6, "mean_absolute_difference_in_changes_between_members_as_percent_of_their_mean_size": 16.7}, "RPBE against r²SCAN+rVV10": {"on_each_member's_sign": {"agree": 2, "disagree": 0}, "on_each_pair's_order": {"agree": 1, "disagree": 0}, "mean_difference": -0.205, "mean_absolute_difference_as_percent_of_the_mean_size": 8.9, "mean_absolute_difference_in_changes_between_members_as_percent_of_their_mean_size": 16.7}}}, {"quantity": "the largest rise on the whole way from the reactants to the products, any desorption included, in eV", "methods_and_checks": ["Plane-wave PAW DFT on slabs in the DFT code, with no zero-point terms. A learned potential proposed the structures, r²SCAN+rVV10 converged them, and any other method is a single point on those. This sort of step missed our check against measurements. Against 6 measured barriers to the desorption of H₂ from Si, Ge and diamond, and of HCl and HBr from Ge, with zero-point terms added and the lowest of our mechanisms for each, r²SCAN+rVV10 was off by 0.33 eV on average (15% of their mean size), and too high in 4. On the same structures the error was 0.34 eV (15%) in HSE06-D3(BJ), 0.43 eV (19%) in rev-vdW-DF2, 0.49 eV (21%) in RPBE. Of 8 differences over 0.3 eV between those cases, r²SCAN+rVV10 had the right sign in 8, and was off by 0.63 eV (39%) on average. Most of the references rest on desorption peaks with an assumed prefactor, and are uncertain by about 15%. The largest misses, on diamond, are each for one mechanism. RPBE has no dispersion term, so can put a state that dispersion binds, as it does a large adsorbed molecule, far too high. The methods' agreement is therefore also counted without it."], "members": [{"member": "H", "r²SCAN+rVV10": 2.34, "HSE06-D3(BJ)": 2.33, "rev-vdW-DF2": 2.24, "RPBE": 2.13, "ωB97M-V": 2.84}, {"member": "none", "note": "Its own record lists a doubt. In one of its states a bare dimer is flat, and the methods disagree on what that costs.", "r²SCAN+rVV10": 2.28, "HSE06-D3(BJ)": 2.25, "rev-vdW-DF2": 2.04, "RPBE": 2.08}], "agreement": {"margin": 0.03, "all methods but RPBE": {"on_each_member's_sign": {"agree": 2, "disagree": 0}, "on_each_pair's_order": {"agree": 1, "disagree": 0}}, "all methods": {"on_each_member's_sign": {"agree": 2, "disagree": 0}, "on_each_pair's_order": {"agree": 1, "disagree": 0}}, "HSE06-D3(BJ) against r²SCAN+rVV10": {"on_each_member's_sign": {"agree": 2, "disagree": 0}, "on_each_pair's_order": {"agree": 1, "disagree": 0}, "mean_difference": -0.02, "mean_absolute_difference_as_percent_of_the_mean_size": 0.9, "mean_absolute_difference_in_changes_between_members_as_percent_of_their_mean_size": 33.3}, "rev-vdW-DF2 against r²SCAN+rVV10": {"on_each_member's_sign": {"agree": 2, "disagree": 0}, "on_each_pair's_order": {"agree": 1, "disagree": 0}, "mean_difference": -0.17, "mean_absolute_difference_as_percent_of_the_mean_size": 7.4, "mean_absolute_difference_in_changes_between_members_as_percent_of_their_mean_size": 233.3}, "RPBE against r²SCAN+rVV10": {"on_each_member's_sign": {"agree": 2, "disagree": 0}, "on_each_pair's_order": {"agree": 1, "disagree": 0}, "mean_difference": -0.205, "mean_absolute_difference_as_percent_of_the_mean_size": 8.9, "mean_absolute_difference_in_changes_between_members_as_percent_of_their_mean_size": 16.7}}}, {"quantity": "the reaction energy, in eV", "methods_and_checks": ["Plane-wave PAW DFT on slabs in the DFT code, with no zero-point terms. A learned potential proposed the structures, r²SCAN+rVV10 converged them, and any other method is a single point on those. This sort of step missed our check against measurements. Against 6 measured barriers to the desorption of H₂ from Si, Ge and diamond, and of HCl and HBr from Ge, with zero-point terms added and the lowest of our mechanisms for each, r²SCAN+rVV10 was off by 0.33 eV on average (15% of their mean size), and too high in 4. On the same structures the error was 0.34 eV (15%) in HSE06-D3(BJ), 0.43 eV (19%) in rev-vdW-DF2, 0.49 eV (21%) in RPBE. Of 8 differences over 0.3 eV between those cases, r²SCAN+rVV10 had the right sign in 8, and was off by 0.63 eV (39%) on average. Most of the references rest on desorption peaks with an assumed prefactor, and are uncertain by about 15%. The largest misses, on diamond, are each for one mechanism. RPBE has no dispersion term, so can put a state that dispersion binds, as it does a large adsorbed molecule, far too high. The methods' agreement is therefore also counted without it."], "members": [{"member": "H", "r²SCAN+rVV10": 2.31, "HSE06-D3(BJ)": 2.33, "rev-vdW-DF2": 2.24, "RPBE": 2.09, "ωB97M-V": 2.72}, {"member": "none", "note": "Its own record lists a doubt. In one of its states a bare dimer is flat, and the methods disagree on what that costs.", "r²SCAN+rVV10": 2.03, "HSE06-D3(BJ)": 1.94, "rev-vdW-DF2": 1.58, "RPBE": 1.45}], "agreement": {"margin": 0.03, "all methods but RPBE": {"on_each_member's_sign": {"agree": 2, "disagree": 0}, "on_each_pair's_order": {"agree": 1, "disagree": 0}}, "all methods": {"on_each_member's_sign": {"agree": 2, "disagree": 0}, "on_each_pair's_order": {"agree": 1, "disagree": 0}}, "HSE06-D3(BJ) against r²SCAN+rVV10": {"on_each_member's_sign": {"agree": 2, "disagree": 0}, "on_each_pair's_order": {"agree": 1, "disagree": 0}, "mean_difference": -0.035, "mean_absolute_difference_as_percent_of_the_mean_size": 2.5, "mean_absolute_difference_in_changes_between_members_as_percent_of_their_mean_size": 39.3}, "rev-vdW-DF2 against r²SCAN+rVV10": {"on_each_member's_sign": {"agree": 2, "disagree": 0}, "on_each_pair's_order": {"agree": 1, "disagree": 0}, "mean_difference": -0.26, "mean_absolute_difference_as_percent_of_the_mean_size": 12.0, "mean_absolute_difference_in_changes_between_members_as_percent_of_their_mean_size": 135.7}, "RPBE against r²SCAN+rVV10": {"on_each_member's_sign": {"agree": 2, "disagree": 0}, "on_each_pair's_order": {"agree": 1, "disagree": 0}, "mean_difference": -0.4, "mean_absolute_difference_as_percent_of_the_mean_size": 18.4, "mean_absolute_difference_in_changes_between_members_as_percent_of_their_mean_size": 128.6}}}]}